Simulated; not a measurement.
{"formula": "RbCrO3Cl", "space_group": "P2_1/c", "property": "surface energy and band edges", "of": {"face": "(1 0 -1)", "termination": "Cl, with half a plane of O at 0.33 Å and CrO at 1.26 Å beneath it as cut"}, "method": {"name": "r²SCAN on a slab, with HSE06 for the band edges that are marked so", "program": "dft", "known_error": "In our tests on ten faces, ionisation energies were on average 0.4 eV off in HSE06 and 0.8 in r²SCAN, and up to 1.1 and 1.7 too low (MgO), and seven faces' affinities 0.3 and 0.4 eV off on average, and up to 0.9 and 1.2; the surface energy is untested."}, "notes": ["The band edges are the crystal's own, and leave out the face's states in the gap.", "The cut isn't flat, but goes round some atoms.", "The cut breaks 9.4 Rb–O (2.92 to 3.35 Å) and 7.0 Rb–Cl (3.56 to 3.75 Å) bonds per nm², for the two new faces together.", "The slab is bare and stoichiometric. A learned potential (PET-OMat) chose its cut and starting positions, from which r²SCAN relaxed it, with its middle held. A reconstruction may have been missed.", "The remaining notes are on the crystal's structure and ground state.", "In a chromate or an alkali metal's vanadate, the gap in r²SCAN can be too wide, as four were by 15 to 23% in our tests."], "caution": "Some of these results are doubtful; see the notes after them.", "values": {"surface_energy_J_per_m2": 0.13, "ionisation_energy_eV": 7.93, "electron_affinity_eV": 4.81, "ionisation_energy_hse06_eV": 8.75, "electron_affinity_hse06_eV": 4.36, "gap_at_face_eV": 2.97, "filled_surface_states_above_valence_top_eV": 0.16, "tensile_surface_stress_averaged_over_directions_N_per_m": 0.2, "outer_atoms_move_out_from_slab_middle_A": {"Cl": -0.01}}, "structure": {"cell": {"a": 8.038, "b": 7.583, "c": 8.023, "beta": 90.9}, "sites": [["Rb", "4e", 0.1833, 0.1446, 0.1353], ["Cr", "4e", 0.2223, 0.6275, 0.1299], ["Cl", "4e", 0.4521, 0.7213, 0.6411], ["O", "4e", 0.0718, 0.7341, 0.6178], ["O", "4e", 0.2072, 0.5113, 0.2953], ["O", "4e", 0.2233, 0.5011, 0.9707]], "relaxed_in": "r²SCAN", "starting_structure": "a measured one from the Crystallography Open Database", "slab": {"atoms": 72, "thickness_A": 17.2, "surface_cell": {"a": 7.58, "b": 11.27, "gamma": 90.0}}}, "ground_state": {"method": "r²SCAN", "program": "dft", "energy_above_hull_meV_per_atom": 5, "magnetic_order": "none"}, "notes_on_the_results": {"notes": ["The face is weakly bound and r²SCAN lacks long-range dispersion forces, so its surface energy may be too low.", "Another cut of this face gives 0.14 J/m²."]}, "run_times": {"this_property": ["The learned potential PET-OMat, first guess at the structure, which DFT may not use (24 atoms): 14 s on 4 vCPUs (AMD EPYC).", "The learned potential PET-OMat, screening and relaxations of candidate slabs, 4 runs: from 7 s (at most 200 atoms) to 18 min (at most 128 atoms, 16 faces) on 16 vCPUs (AMD EPYC), summing to 25 min.", "r²SCAN relaxation in a fixed cell, 12 runs (6 k-points, cell with vacuum): from 25 s (48 atoms, 5 steps) to 63 s (72 atoms, 8 steps) on 16 vCPUs, summing to 8.1 min.", "r²SCAN single point, 15 runs (cell with vacuum): from 12 s to 76 s (both of those: 48 atoms, 9 k-points) on 16 vCPUs, summing to 6.9 min.", "r²SCAN single point, 6 runs: from 13 s (24 atoms, 3×3×3 k-mesh) to 50 s (48 atoms, 4 k-points, cell with vacuum) on 4 vCPUs, summing to 3.1 min.", "r²SCAN single point with band energies, 6 runs (72 atoms, cell with vacuum): from 45 s to 84 s (both of those: 9 k-points, bands at 16 k-points) on 16 vCPUs, summing to 6.5 min.", "r²SCAN single point with band energies, 2 runs (24 atoms, bands at 1 k-point): 12 s (12 k-points) and 17 s (3×3×3 k-mesh) on 4 vCPUs.", "HSE06 single point with band energies (24 atoms, 12 k-points, bands at 1 k-point): 22 s on 16 vCPUs (AMD EPYC).", "HSE06 single point, 6 runs (48 atoms, 4 k-points, cell with vacuum): 54 s to 1.9 min each on 16 vCPUs, summing to 7.9 min.", "Together these used 15 vCPU-hours.", "These runs were for 6 cuts of its faces together."]}}